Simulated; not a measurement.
{"material": "amorphous SiO₂/largely crystalline HfO₂ with an oxide layer of 50% Sr and 50% Ta", "family": "dipole layers between amorphous silica and largely crystalline hafnia", "design": {"dopant": "Ta", "codopant": "Sr", "share": 50}, "added_cations_1e14_per_cm2": {"Sr": 3.63, "Ta": 3.63}, "method": "Learned potentials made this structure. NEP89 quenched the two films, and PET-MAD relaxed them, and then, with every mass set to 25 u, melted the middle of the stack at 5000 K, held it at 3200 K for 4.5 ps, cooled it to 1400 K in 9 ps and then to 100 K, and relaxed it. r²SCAN at 500 eV (PAW, Γ point, dipole correction) then relaxed it for up to 12 steps, towards 0.12 eV/Å. Atoms tagged 0 stayed where the potentials put them, and those tagged 2 moved as one body. The undoped stacks' and crystalline oxides' values were calculated beforehand in the DFT code, with the same PAW files. A threshold shift is the vacuum step of a blank, which is the same stack with a layer of HfO₂, less this stack's.", "check_against_measurements": "This method missed its check: for six elements, differences between mean shifts were 0.32 V off, where 0.25 was allowed and predicting no change gives 0.44. That supports a large change's direction, and not its size. The other quantities are unchecked. Measured with Sr alone, in other stacks: the most negative of five caps of unknown dose (Kirsch et al., Applied Physics Letters, 2008), whose shifts were 0.25 to 0.6 V in size (Sivasubramani et al., VLSI Symposium 2007).", "limits": "There is no silicon channel, gate metal or fixed charge, and the layer was put at the interface by hand. The potentials have no explicit long-range electrostatics. PET-MAD's energies favour large dipoles more than r²SCAN's do, so it probably exaggerates differences between layers. The slab's free faces can set its gap. The melt's height is fixed by an assumed volume for each oxide, which the added thickness mostly repeats.", "note": "This is one small glass. Its step scatters from glass to glass by 0.6 to 1.2 V, depending on the layer, so only the mean of many is a prediction. A state's shares are as the DFT code divides it among the atoms, and another division would give other shares.", "zero_of_the_shifts": "The blank only adds HfO₂ to HfO₂, which should shift nothing, yet its vacuum step lies 0.26 ± 0.05 V from that of the stack with no layer, for an unknown cause. So the zero of these shifts is unsure by about that much, and those from the blank were mostly more negative than the measured ones.", "threshold_shift_of_all_cells_V": {"mean": -0.627, "standard_error": 0.074, "cells": 128, "mean_from_the_stack_with_no_layer": -0.362}, "r2SCAN": {"vacuum_step_hafnia_less_silica_eV": -1.792, "slab_gap_eV": 3.436, "highest_filled_state_shares": {"O": 0.93, "Si": 0.03, "Hf": 0.0, "Ta": 0.0, "Sr": 0.04}, "lowest_empty_state_shares": {"O": 0.41, "Si": 0.0, "Hf": 0.5, "Ta": 0.08, "Sr": 0.01}, "threshold_shift_V": 0.207, "largest_force_left_eV_per_angstrom": 0.055, "dopants": {"Sr": {"effective_coordination_number": 5.88, "oxygen_bond_angstrom": 2.539, "share_of_its_oxygens_on_Si": 0.25, "share_of_its_oxygens_on_Hf": 0.55}, "Ta": {"effective_coordination_number": 4.39, "oxygen_bond_angstrom": 1.905, "share_of_its_oxygens_on_Si": 0.24, "share_of_its_oxygens_on_Hf": 0.41}}, "Si_O_Si_bridges": 46, "oxygens_on_one_Si": 5, "O_O_bonds": 0}, "structure_from_the_learned_potentials": {"cell_angstrom": [10.5, 10.5, 29.0], "elements": "O O Si O O O O Si O O O Si O O O Si O Si Si O O O O O O O Si O Si Si O O O Si O O Si O Si O Si O O O O Si O O Si O Si O O O O Si O O Si O O Si Si O O Si Si O Si Si O O O Hf O Hf O Hf Hf Hf Hf Hf O O O O O Hf O O O O O O O Hf O Hf O Hf O Hf O O Hf O Hf O Hf O O O Hf O O O O Hf O O O O O Hf O Hf Hf O O O Hf O Hf O O O O Hf O Hf O O O O O O Ta O Sr O O O O O Sr Ta Ta O O O Sr Sr O Ta O O", "tags": "0111011001111001111101001101100101010000011001100000110001111011000011011112221212222212111212112221222111221211112221221212112112111111222221211111111111111111111111", "positions_angstrom": [[8.967, 6.445, 8.081], [9.759, 8.9, 11.864], [2.658, 3.346, 11.558], [5.108, 6.898, 9.48], [9.405, 0.626, 7.967], [10.232, 3.689, 12.679], [9.388, 4.912, 10.288], [9.169, 3.607, 6.212], [5.308, 5.463, 5.254], [0.298, 2.254, 14.881], [7.629, 8.876, 12.943], [6.328, 5.122, 12.444], [3.795, 8.024, 11.477], [7.286, 8.563, 7.845], [1.901, 3.538, 7.494], [0.238, 10.165, 11.734], [8.257, 10.213, 10.306], [2.037, 4.371, 8.884], [9.541, 10.253, 9.302], [2.746, 9.505, 9.563], [4.008, 9.13, 7.334], [3.622, 4.764, 9.078], [6.119, 5.39, 7.686], [0.86, 5.498, 8.754], [4.074, 0.097, 11.5], [6.218, 1.406, 10.716], [3.455, 10.267, 8.329], [8.366, 2.747, 11.265], [3.024, 9.406, 11.143], [6.698, 5.622, 6.134], [3.082, 10.198, 5.172], [0.286, 0.259, 10.214], [2.336, 0.606, 7.506], [7.928, 8.931, 11.34], [7.866, 4.524, 5.787], [10.352, 0.881, 12.747], [9.377, 0.523, 6.34], [7.292, 7.122, 5.778], [1.704, 3.716, 5.892], [3.676, 7.601, 5.038], [1.979, 0.696, 5.911], [1.737, 9.588, 12.079], [6.148, 8.945, 10.988], [3.804, 6.419, 7.218], [4.608, 0.813, 8.852], [6.816, 2.566, 11.609], [6.087, 4.0, 11.294], [8.884, 2.026, 5.888], [8.414, 7.812, 8.756], [9.402, 3.874, 7.797], [4.685, 5.792, 8.409], [0.396, 0.261, 5.763], [1.678, 3.605, 10.272], [3.099, 4.695, 12.329], [2.661, 4.949, 5.329], [9.754, 5.168, 8.702], [0.123, 4.007, 5.53], [1.948, 2.402, 12.683], [0.428, 2.317, 13.258], [5.835, 6.576, 12.013], [8.05, 7.574, 10.316], [7.172, 8.71, 6.211], [9.047, 4.163, 11.676], [3.872, 2.531, 10.873], [8.358, 9.813, 5.842], [4.127, 9.036, 5.717], [3.829, 6.07, 5.635], [2.122, 2.226, 5.335], [5.286, 7.607, 10.889], [4.662, 1.205, 10.447], [5.762, 9.239, 5.545], [9.754, 8.747, 8.736], [7.422, 4.491, 20.306], [3.898, 3.403, 18.658], [0.153, 6.994, 19.699], [3.893, 9.419, 22.427], [0.391, 5.538, 23.907], [2.14, 1.582, 23.53], [6.785, 6.213, 16.776], [7.388, 4.175, 22.437], [5.685, 5.84, 19.872], [2.141, 6.834, 23.535], [9.131, 5.585, 21.955], [7.393, 7.983, 23.962], [9.128, 0.334, 21.944], [0.39, 7.98, 23.958], [3.828, 9.748, 20.369], [0.39, 4.172, 22.432], [8.997, 9.405, 18.608], [5.905, 9.627, 18.772], [3.773, 1.874, 20.07], [5.643, 8.304, 22.146], [0.237, 7.379, 16.632], [2.14, 5.584, 21.952], [0.55, 1.794, 20.017], [4.197, 8.477, 18.758], [7.388, 2.73, 23.959], [7.39, 9.421, 22.427], [9.137, 3.058, 22.143], [8.786, 6.055, 19.942], [9.14, 8.304, 22.143], [0.389, 9.42, 22.428], [7.385, 0.288, 23.901], [0.381, 4.515, 20.222], [0.287, 8.478, 18.293], [0.53, 9.678, 20.312], [9.136, 1.584, 23.529], [5.639, 3.058, 22.146], [2.176, 0.544, 19.707], [5.642, 5.587, 21.953], [2.26, 2.249, 17.947], [3.301, 4.988, 15.917], [1.374, 5.723, 16.456], [2.282, 7.662, 18.414], [3.892, 0.285, 23.9], [2.142, 3.055, 22.14], [0.391, 2.728, 23.952], [9.455, 0.537, 19.672], [5.638, 0.335, 21.942], [3.891, 7.979, 23.957], [9.799, 10.131, 15.721], [2.141, 8.305, 22.143], [5.524, 4.522, 18.304], [5.642, 6.834, 23.54], [0.92, 10.406, 17.987], [0.661, 3.352, 18.597], [5.638, 1.581, 23.53], [4.437, 2.422, 15.425], [3.876, 4.527, 20.334], [0.382, 0.287, 23.9], [5.522, 0.727, 19.778], [7.513, 1.229, 19.694], [2.099, 6.136, 19.922], [9.778, 1.86, 17.774], [7.165, 1.772, 15.889], [0.071, 4.385, 16.996], [7.387, 5.538, 23.917], [9.139, 6.835, 23.539], [3.887, 2.727, 23.959], [3.891, 4.171, 22.434], [2.138, 0.332, 21.947], [7.236, 7.147, 20.241], [3.89, 5.537, 23.909], [3.982, 7.039, 20.197], [2.251, 4.855, 18.356], [2.196, 0.55, 15.708], [3.894, 0.836, 16.506], [6.599, 2.237, 13.189], [9.443, 7.968, 14.256], [8.225, 5.754, 18.021], [7.988, 5.064, 12.61], [5.451, 4.699, 13.759], [4.009, 7.164, 14.214], [7.396, 7.674, 15.703], [5.392, 9.01, 13.589], [6.165, 2.941, 14.917], [3.317, 5.531, 14.112], [6.884, 4.422, 15.871], [3.387, 10.28, 18.049], [5.445, 7.066, 18.012], [7.571, 3.168, 17.972], [7.378, 9.915, 16.783], [5.005, 10.127, 15.764], [0.378, 0.928, 16.314], [1.45, 5.918, 14.454], [5.13, 1.811, 17.947]]}, "structure_after_r2SCAN": {"cell_angstrom": [10.5, 10.5, 29.0], "elements": "O O Si O O O O Si O O O Si O O O Si O Si Si O O O O O O O Si O Si Si O O O Si O O Si O Si O Si O O O O Si O O Si O Si O O O O Si O O Si O O Si Si O O Si Si O Si Si O O O Hf O Hf O Hf Hf Hf Hf Hf O O O O O Hf O O O O O O O Hf O Hf O Hf O Hf O O Hf O Hf O Hf O O O Hf O O O O Hf O O O O O Hf O Hf Hf O O O Hf O Hf O O O O Hf O Hf O O O O O O Ta O Sr O O O O O Sr Ta Ta O O O Sr Sr O Ta O O", "tags": "0111011001111001111101001101100101010000011001100000110001111011000011011112221212222212111212112221222111221211112221221212112112111111222221211111111111111111111111", "positions_angstrom": [[8.967, 6.445, 8.081], [9.828, 8.93, 11.838], [2.774, 3.412, 11.54], [5.105, 6.922, 9.461], [9.405, 0.626, 7.967], [10.339, 3.71, 12.651], [9.417, 4.912, 10.281], [9.169, 3.607, 6.212], [5.308, 5.463, 5.254], [0.486, 2.301, 14.834], [7.707, 8.875, 12.939], [6.454, 5.12, 12.378], [3.856, 8.046, 11.481], [7.286, 8.563, 7.845], [1.901, 3.538, 7.494], [0.302, 10.197, 11.703], [8.295, 10.219, 10.31], [2.041, 4.377, 8.879], [9.568, 10.253, 9.291], [2.764, 9.5, 9.566], [4.008, 9.13, 7.334], [3.628, 4.767, 9.073], [6.119, 5.39, 7.686], [0.86, 5.498, 8.754], [4.12, 0.122, 11.477], [6.281, 1.404, 10.648], [3.455, 10.267, 8.329], [8.472, 2.713, 11.254], [3.072, 9.415, 11.135], [6.698, 5.622, 6.134], [3.082, 10.198, 5.172], [0.327, 0.27, 10.18], [2.336, 0.606, 7.506], [7.988, 8.931, 11.337], [7.866, 4.524, 5.787], [10.455, 0.932, 12.707], [9.377, 0.523, 6.34], [7.292, 7.122, 5.778], [1.704, 3.716, 5.892], [3.676, 7.601, 5.038], [1.979, 0.696, 5.911], [1.79, 9.608, 12.072], [6.203, 8.946, 10.977], [3.804, 6.419, 7.218], [4.608, 0.813, 8.852], [6.908, 2.545, 11.542], [6.221, 3.997, 11.231], [8.884, 2.026, 5.888], [8.414, 7.812, 8.756], [9.402, 3.874, 7.797], [4.685, 5.792, 8.409], [0.396, 0.261, 5.763], [1.736, 3.627, 10.292], [3.252, 4.754, 12.297], [2.661, 4.949, 5.329], [9.754, 5.168, 8.702], [0.123, 4.007, 5.53], [2.086, 2.448, 12.662], [0.567, 2.352, 13.21], [5.916, 6.548, 11.939], [8.096, 7.572, 10.325], [7.172, 8.71, 6.211], [9.137, 4.14, 11.656], [3.977, 2.579, 10.853], [8.358, 9.813, 5.842], [4.127, 9.036, 5.717], [3.829, 6.07, 5.635], [2.122, 2.226, 5.335], [5.334, 7.61, 10.872], [4.713, 1.231, 10.422], [5.762, 9.239, 5.545], [9.759, 8.744, 8.73], [7.814, 4.497, 20.202], [4.308, 3.4, 18.578], [0.541, 7.016, 19.584], [4.298, 9.431, 22.316], [0.796, 5.55, 23.796], [2.545, 1.595, 23.419], [7.124, 6.182, 16.677], [7.794, 4.187, 22.326], [6.075, 5.854, 19.76], [2.546, 6.847, 23.424], [9.536, 5.597, 21.844], [7.798, 7.995, 23.85], [9.534, 0.346, 21.833], [0.796, 7.993, 23.846], [4.214, 9.735, 20.253], [0.796, 4.184, 22.321], [9.346, 9.401, 18.528], [6.228, 9.612, 18.624], [4.163, 1.872, 19.996], [6.049, 8.317, 22.035], [0.509, 7.473, 16.527], [2.545, 5.596, 21.84], [0.936, 1.826, 19.913], [4.53, 8.455, 18.626], [7.793, 2.742, 23.848], [7.795, 9.433, 22.316], [9.542, 3.071, 22.032], [9.171, 6.056, 19.823], [9.545, 8.317, 22.032], [0.795, 9.432, 22.317], [7.79, 0.3, 23.79], [0.792, 4.538, 20.111], [0.634, 8.514, 18.187], [0.941, 9.688, 20.203], [9.542, 1.596, 23.418], [6.044, 3.07, 22.034], [2.553, 0.572, 19.627], [6.047, 5.599, 21.842], [2.673, 2.24, 17.841], [3.679, 5.174, 15.858], [1.777, 5.892, 16.448], [2.637, 7.538, 18.158], [4.297, 0.297, 23.789], [2.547, 3.067, 22.029], [0.796, 2.74, 23.841], [9.851, 0.552, 19.543], [6.043, 0.347, 21.83], [4.296, 7.992, 23.846], [10.087, 10.147, 15.621], [2.546, 8.317, 22.032], [5.916, 4.525, 18.184], [6.047, 6.846, 23.429], [1.205, 10.469, 17.916], [1.073, 3.376, 18.476], [6.044, 1.593, 23.419], [4.688, 2.513, 15.477], [4.32, 4.525, 20.24], [0.788, 0.3, 23.789], [5.898, 0.699, 19.666], [7.893, 1.197, 19.572], [2.461, 6.122, 19.814], [10.129, 1.923, 17.68], [7.433, 1.773, 15.776], [0.499, 4.498, 16.948], [7.793, 5.55, 23.806], [9.545, 6.847, 23.428], [4.293, 2.739, 23.848], [4.296, 4.184, 22.323], [2.543, 0.344, 21.836], [7.637, 7.153, 20.14], [4.296, 5.549, 23.798], [4.328, 7.049, 20.076], [2.681, 4.814, 18.296], [2.474, 0.581, 15.606], [4.154, 0.873, 16.463], [6.662, 2.188, 13.114], [9.691, 7.942, 14.176], [8.558, 5.734, 17.929], [8.097, 5.052, 12.588], [5.619, 4.708, 13.721], [4.29, 7.312, 14.142], [7.776, 7.652, 15.678], [5.472, 9.273, 13.446], [6.404, 2.953, 14.853], [3.614, 5.669, 14.046], [7.233, 4.417, 15.726], [3.668, 10.247, 17.962], [5.818, 7.063, 17.933], [7.944, 3.156, 17.841], [7.685, 9.896, 16.656], [5.267, 10.181, 15.702], [0.662, 0.948, 16.206], [1.755, 6.043, 14.445], [5.495, 1.779, 17.879]]}, "run_times": ["melt and quench of 2 cells with the learned potential PET-MAD, 64 runs (166 atoms): 3,141 to 6,192 s each on 4 vCPUs (AMD EPYC).", "r²SCAN relaxation, 128 runs (166 atoms): 117 to 1,399 s each on 16 vCPUs (AMD EPYC, Intel Xeon).", "HSE06 single point, 4 runs (166 atoms): 472 to 750 s each on 16 vCPUs (AMD EPYC, Intel Xeon)."]}